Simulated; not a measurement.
{"formula": "Au3SnSb2", "space_group": "I4/mmm", "property": "optical response and colour of a metal", "method": {"name": "r²SCAN", "program": "dft", "known_error": "In our tests on 21 metals, its reflectance near 633 nm missed the measured one by 4 percentage points in the median, but by 19 to 28 in copper, TiN and AuAl₂, and in an earlier test by 38 in VN."}, "notes": ["The spectrum is that of independent particles, without local fields or spin–orbit coupling. The free electrons' damping isn't calculated, but taken as 0.1 eV. The transitions between bands are smeared by 0.1 eV, and their lifetimes, which would smooth peaks and dips, are left out.", "A reflectance is a flat surface's at normal incidence, and the colour is that of its mirror reflection in daylight. They and ε are means over polarisations. The film is free-standing and has that mean ε, and the sunlight is AM1.5G. The sphere is far smaller than the wavelength, and a value for a range is a mean over photon energy.", "r²SCAN puts the filled d bands of Au too high, so any transitions from them begin too low, in a true metal by some tenths of an eV.", "The lowest plasmon is taken as the first energy at which ε₁ rises through zero with an ε₂ under 2, or under 5 if that zero is sharp. The strongest peak of energy loss can lie far higher. Over 8 eV ε₁ often grazes zero, so the plasmon can be many eV wide, and another zero could have counted. Its energy hasn't been tested against measurement."], "structure": {"cell": {"a": 4.01, "c": 17.399}, "sites": [["Au", "2a", 0, 0, 0], ["Au", "4e", 0, 0, 0.3307], ["Sn", "2b", 0, 0, 0.5], ["Sb", "4e", 0, 0, 0.1577]], "relaxed_in": "r²SCAN", "starting_structure": "a calculated one from the Alexandria database"}, "values": {"unscreened_plasma_energy_of_free_electrons_eV": 7.89, "least_unscreened_plasma_energy_over_polarisations_eV": 3.81, "polarisation_of_plasmon_and_onset": "across c", "lowest_plasmon_eV": 9.87, "interband_onset_eV": null, "reflectance_percent": {"450 nm": 82, "550 nm": 82, "633 nm": 82, "650 nm": 82}, "permittivity_at_633_nm": {"ε1": -32, "ε2": 24}, "interband_ε2": {"0.5 eV": 72, "0.75 eV": 54, "1 eV": 51, "1.25 eV": 75, "1.5 eV": 39, "2 eV": 22, "3 eV": 7.1, "5 eV": 3.4}, "plasmonic_quality_−ε1/ε2_at_633_nm": 1.3, "colour_CIELAB": {"L*": 92, "a*": 0, "b*": 0, "C*": 0}, "sunlight_absorbed_by_an_opaque_piece_percent": 17, "daylight_through_a_10_nm_film_percent": 15, "width_of_hyperbolic_range_eV": 0.0, "absorption_of_a_small_sphere_in_water_um2_per_um3": {"400 to 700 nm": 7.1, "700 to 1350 nm": 1.6}, "mean_interband_ε2_from_800_to_2500_nm": 57}, "ground_state": {"method": "r²SCAN", "program": "dft", "energy_above_hull_meV_per_atom": 18, "magnetic_order": "none"}, "notes_on_the_results": {"notes": ["The free electrons' plasma energy is 7.89 eV (9.3 across c and 3.8 along c). The plasmon is given for light polarised across c, where the crystal conducts best. With the transitions between bands, the lowest plasmon lies at 9.87 eV, where that polarisation's ε₁ rises through zero and ε₂, with the free electrons' part, is 1.4.", "Up to 8 eV, the mean ε₂ of the transitions between bands has a local peak of 76 at 1.2 eV. For light polarised across c, the ε₂ of the transitions between bands is already over 1 at 0.3 eV, the lowest energy that is looked at, so no onset is given. A clear window, in which it stays under 1 just above the plasmon, is looked for only where the plasmon lies under 5 eV.", "The absorption of a small sphere of it in water has no strong, clear peak between 0.5 and 5 eV, but rises to 154 μm² per μm³ by 5 eV. The sphere's plasmon needs ε₁ near −3.5 and a small ε₂.", "From 0.35 eV to 1.20 eV, ε₁ is negative for one polarisation and positive for another. But to count as hyperbolic it has to be larger in size than ε₂ in both, and no such range is 0.05 eV wide. Within that stretch it comes nearest at 1.00 eV, where ε is −75 + 36i across c and 45 + 100i along c."]}, "run_times": {"this_property": ["r²SCAN single point with independent-particle optics (6 atoms, 512 k-points, 95 bands, k·p interpolation between the k-points): 78 s on 4 vCPUs (AMD EPYC)."]}}